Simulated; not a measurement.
{"formula": "Bi2W2O9", "space_group": "Pbcn", "property": "point defect", "of": {"defect": "C on O's site", "site": ["O", "8d", 0.2498, 0.012, 0.4141]}, "method": {"name": "r²SCAN supercell at one k-point, searched from several starting structures in PBEsol, relaxed in VASP, given its energies by single points in our DFT code, corrected for its size, and set against HSE06's band edges", "program": "VASP 6.6.1 for the supercells' structures, with our DFT code for their energies, our DFT code for the band edges and the permittivity, and pydefect 0.10.1 for the correction", "known_error": "Twenty-four acceptors' levels were 0.26 eV from measured ones on average, and mostly too deep; formation energies were 0.5 eV off for Schottky and Frenkel pairs, nearly all in halides, and a like calculation of neutral oxygen vacancies was 0.8 eV off. All those tests but the oxygen vacancies' had VASP's energies for the supercells, and not our DFT code's. The cells weren't relaxed again in our DFT code, which would usually change the energies only slightly."}, "caution": "Some of these results are doubtful; see the notes after them.", "values": {"host_band_gap_eV": 3.57, "stable_charges": [4, -2], "further_charges_may_be_stable": true, "transition_levels": [{"charges": "+4/-2", "above_valence_band_eV": 2.52, "below_conduction_band_eV": 1.04}], "formation_energy_with_fermi_level_at_valence_band_top_eV": {"+4": -6.0, "+2": -0.24, "+1": 2.24, "0": 4.95, "-1": 7.2, "-2": 9.15}, "formation_energy_with_fermi_level_in_mid_gap_eV": null, "growth_for_these_energies": {"favours_the_defect": "most", "chemical_potentials_from_elements_at_0_K_eV": {"C": 0.0, "O": -2.47}, "in_equilibrium_with": ["elemental Bi", "elemental C", "solid WO₃ from the Materials Project"]}}, "structure": {"cell": {"a": 23.836, "b": 5.436, "c": 5.458}, "sites": [["Bi", "8d", 0.1963, 0.2282, 0.1342], ["W", "8d", 0.0764, 0.2543, 0.6666], ["O", "4c", 0, 0.6911, 0.25], ["O", "8d", 0.0655, 0.0424, 0.4254], ["O", "8d", 0.0879, 0.4694, 0.9937], ["O", "8d", 0.1515, 0.1809, 0.7268], ["O", "8d", 0.2498, 0.012, 0.4141]], "relaxed_in": "r²SCAN", "starting_structure": "a measured one from the Crystallography Open Database"}, "ground_state": {"method": "r²SCAN", "program": "our DFT code", "energy_above_hull_meV_per_atom": 0, "magnetic_order": "none"}, "notes_on_the_results": {"notes": ["Charges from +4 to −2 were calculated, in a supercell of 208 atoms whose images lie 10.9 Å apart. There, at one mean-value k-point, away from Γ, VASP relaxed 28 defect structures with PBEsol, and then, with r²SCAN, the best at each charge that the defect held. A relaxation stops, often at its first step in the second functional, once it is predicted to gain under 4 meV more in the first or 8 meV in the second, and that gain is counted. One that runs out of steps may have up to 50 meV left. The size correction (after Kumagai and Oba) uses a static permittivity of 31 to 56 by axis. Of three sites it is on the one that is lowest at a charge of −2, by 0.06 and 0.64 eV in PBEsol. Its other charges were started only there, and on another site its levels may differ. Of the nine sites that O has, only three were calculated.", "Aligned by the mean electrostatic potential, HSE06's valence-band top lies 0.51 eV below r²SCAN's, and its conduction-band bottom 0.33 eV above r²SCAN's, whose gap is 2.73 eV with the supercell's settings. These values leave out spin–orbit coupling, which narrows the ground state's gap by 0.09 eV. Unless it is said below, a deep level stays put while those edges move, so its depth changes by that edge's shift.", "The formation energies and levels are from single points in our DFT code with r²SCAN, at the same k-point, on the structures that VASP relaxed: the perfect cell's and the defect's at charges of +4, +3, +2, +1, 0, −1 and −2. The elements' energies are our DFT code's too, as the chemical potentials are. The structures, the spins, the orbitals that decide which states count and the trapped electron's binding are VASP's. So are r²SCAN's own gap and band edges above.", "The level (+4/−2) is where those two charges cross, but the charge +3 may be stable between them, since the search for a trapped electron found only one that has at most a quarter of its orbital on any one atom, and whose depth this method can't give. Such a carrier can still be a small polaron that one atom shares with its neighbours. By r²SCAN or r²SCAN+rVV10, with the self-interaction taken out, most that we examined had over two thirds of their orbital on seven atoms. Whatever that state's energy, the charges +4 and +2 cross 2.88 eV above the valence-band top and 0.69 eV below the conduction-band bottom. The charge of −2 may not be stable at all, since the state at a charge of +3 may lie lower.", "At a charge of −2, it has 4 Bi at 2.20 to 2.26 Å, where O had 4 Bi at 2.18 to 2.52 Å. At a charge of +4, it has 2 O at 1.30 Å, where O had 4 Bi at 2.18 to 2.52 Å (of which 4 Bi are now 2.58 to 4.27 Å away), and lies 1.8 Å off the site, and one O atom has moved 1.0 Å towards the defect's site.", "At a charge of +2 it or the atoms near it can rearrange, but the best such structure that was found misses being stable by 0.71 eV where it comes nearest: it has 1 O at 1.26 Å and 1 Bi at 2.24 Å, where O had 4 Bi at 2.18 to 2.52 Å (of which 3 Bi are now 2.69 to 3.13 Å away), and lies 1.0 Å off the site, and one O atom has moved 0.8 Å towards the defect's site.", "These further numbers aren't settled. A state at a charge of +3 isn't counted, since a carrier might trap itself more deeply. If it is counted, then by r²SCAN's own states, at +4, +3, +2, +1, 0, −1 and −2, (+4/−2) lies 1.04 eV below the conduction-band bottom, and the metastable (+4/+3) lies 0.73 eV below the conduction-band bottom. A carrier in a wide orbital is counted from its band edge there, and moves with it from r²SCAN to HSE06. The energy of an electron in a wide orbital depends on the cell. At its one k-point, the perfect crystal's lowest empty level lies 0.06 eV above the conduction-band bottom. At a charge of +3 the search for a trapped electron found one that is bound by 0.58 eV, but only 24% of it lies on its leading atom. The distortion that traps the electron costs 0.40 eV, so that its light would peak at 2.59 eV.", "These numbers aren't settled, and are only for information. In mid-gap the formation energy came out at 1.13 eV.", "O₂ is taken as no richer than at 1000 K and 1 bar, and all else is at 0 K. With the Fermi level less than 1.50 eV above the valence-band top its energy is below zero, so it would form until it had pushed the Fermi level back.", "No charge more positive than +4 was calculated, though it may reach one, so a level may be missing, and the formation energy too high. Only the nearest neighbours are listed, so longer bonds may be left out. In such a compound of Bi and W, HSE06's gap may be too wide as well as too narrow, and the levels' depths err with it. The edges' error also passes into the formation energies of charged states, and of those with a shallow or localised carrier.", "The remaining notes are on the crystal's structure and ground state.", "The crystal's relaxation began in space group Pna2_1 with 52 atoms in the primitive cell, and ended within 0.03 Å of the higher symmetry of space group Pbcn.", "Without spin–orbit coupling, a wide gap in r²SCAN of an oxide of Bi is typically within about 10% of the measured edge of absorption."]}, "run_times": {"this_property": ["Our DFT code, r²SCAN single point, 6 runs: from 45 s (52 atoms, 18 k-points) to 9.9 min (208 atoms, 1 k-point, charged cell) on 4 vCPUs, summing to 30 min.", "Our DFT code, r²SCAN single point, 4 runs: from 35 s (52 atoms, 50 k-points) to 4.0 min (208 atoms, 1 k-point, spin-polarised, charged cell) on 16 vCPUs, summing to 8.5 min.", "Our DFT code, HSE06 single point with band energies (52 atoms, 18 k-points, bands at 4 k-points): 6.8 min on 32 vCPUs (AMD EPYC).", "Our DFT code, r²SCAN single point with band energies (52 atoms, 30 k-points, bands at 4 k-points): 36 s on 16 vCPUs (AMD EPYC).", "Our DFT code, r²SCAN DFPT Γ-point phonons, permittivity and Born charges with their ground state (52 atoms, 24 k-points, further k-points of its own for the field's response): 12 min on 16 vCPUs (AMD EPYC).", "pydefect, finite-size charge corrections, 37 runs: 2 to 7 s each on 4 vCPUs, summing to 2.5 min.", "Its runs, timed or not, include those on the perfect crystal, and any on an element, but not those behind its hull of competing phases."]}}